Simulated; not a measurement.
{"material": "amorphous Ta₀.₈Y₀.₂O₂.₃ on Si", "family": "amorphous insulators on silicon, germanium and other cubic channels", "design": {"channel": "Si", "host": "Ta", "guest": "Y", "share": 0.2, "nitrogen": 0}, "what": "one periodic stack of amorphous Ta₀.₈Y₀.₂O₂.₃ and Si(001), with two interfaces", "formula": "Ta27Y7O94Si88", "method": "A stack is periodic, with two abrupt interfaces on Si(001), and has no native oxide, interlayer, hydrogen or fixed charge. The insulator has just enough extra anions to take the electrons of the faces' cut bonds. The insulator was melted and quenched between the faces by the learned potential PET-MAD, with every mass set to 25 u, under restraints that keep the channel whole, its back bonds free of anions, the anions apart and the film unpolarised. Then r²SCAN relaxed it for up to about eight steps at one k-point, with the channel's inner planes held, and lined up the two sides by the potentials at their atoms. The insulator's edges are medians over 6 cells of the glass alone, which PET-MAD quenched and r²SCAN relaxed. They are from PBE0 with 1/ε∞ of exact exchange, in one snapshot of PET-MAD's zero-point and 300 K vibrations. The channel's edges are HSE06's at r²SCAN's lattice, with the valence edge raised as spin–orbit coupling raises r²SCAN's. The code is our DFT code, but for the channel's lattice and spin–orbit shift and the glass's ε∞, which are VASP's.", "check_against_measurements": {"summary": "This method failed its check, against internal photoemission from one group on 12 channels and photoemission from seven groups on silicon. Between channels, a change in the insulator's conduction edge over the channel's valence edge was 0.68 eV off (root mean square), where 0.5 was allowed and predicting no change gives 0.70. A change of insulator was 0.69 eV off for electrons, against 0.64, and 0.87 for holes, against 0.92. Without silica, both were about twice as far off as predicting no change. Against internal photoemission, the conduction edges of insulators other than silica lay 0.5 eV too low on silicon, on average, and 0.5 eV too high on germanium. Barriers for holes were 0.7 eV too high on average, and Al₂O₃'s and HfO₂'s on silicon 0.9 to 2.3 eV too high. Nine of the alloy channels weren't compared, SiGe among them. The channel's gap, which the barrier for electrons subtracts, is unchecked, as are the density, the permittivity and the bonds.", "properties": {}}, "caveats": ["The potential feels no long-range field, and it sets where the ions near the interface end up, and so the interface's dipole. Melting eight pairs again in r²SCAN moved their mean barriers by up to 0.7 eV, and the standard errors leave that out.", "A stack has a gap if r²SCAN gives it over 0.3 eV at its one k-point. The others are averaged in, and the mean is unsound if they are the majority.", "By our own rule, a cell is partly crystallised if its cations' strongest Bragg peak is over half a perfect crystal's. Glassy ones have 0.15 to 0.4 of it, and some lie between.", "The hybrid's gaps of these glasses can miss those of real films by about 2 eV either way. Silica's is 9.9 eV against a measured 8.9 (Afanas'ev and Stesmans, 2000)."], "against_photoemission": "This very pair wasn't compared. In the check's Ta₂O₅ on Si, the barrier for holes is 0.53 eV above one group's measured value. This design may miss by another amount.", "this_stack": {"electron_barrier_ev": 0.78, "hole_barrier_ev": 3.672, "r2scan_gap_at_one_k_point_ev": 1.043}, "mean_of_all_stacks": {"electron_barrier_ev": 0.759, "hole_barrier_ev": 3.694, "percent_with_a_gap": 90.0}, "partly_crystallised": false, "strongest_bragg_peak_of_the_cations": 0.184, "mean_atom_of_the_channel_faces": {"bonds_to_insulator_anions": 2.0, "bonds_to_insulator_cations": 0.0, "bonds_along_the_face": 0.0, "share_with_under_four_bonds": 0.0}, "largest_force_left_ev_angstrom": 1.001, "quench_ps": 13.8, "structure_from_learned_potential": {"lattice_angstrom": [[10.88, 0.0, 0.0], [0.0, 10.88, 0.0], [0.0, 0.0, 32.019]], "sites_fractional": [["Si", 0.9735, 0.9763, 0.4213], ["Si", 0.2789, 0.2712, 0.422], ["Si", 0.0176, 0.5117, 0.4277], ["Si", 0.2142, 0.7256, 0.4228], ["Si", 0.5253, 0.0257, 0.4221], ["Si", 0.7258, 0.2346, 0.4251], ["Si", 0.48, 0.4788, 0.4243], ["Si", 0.7795, 0.7611, 0.4249], ["Si", 0.127, 0.3753, 0.3834], ["Si", 0.3804, 0.127, 0.38], ["Si", 0.1197, 0.873, 0.3804], ["Si", 0.3708, 0.6244, 0.3841], ["Si", 0.6223, 0.375, 0.3818], ["Si", 0.8702, 0.1275, 0.3828], ["Si", 0.6289, 0.8702, 0.3846], ["Si", 0.8799, 0.6185, 0.3825], ["Si", 0.0005, 0.2502, 0.3411], ["Si", 0.2502, 0.9998, 0.3402], ["Si", 0.9974, 0.7466, 0.3386], ["Si", 0.2489, 0.5003, 0.3399], ["Si", 0.502, 0.2516, 0.338], ["Si", 0.7486, 0.9984, 0.3401], ["Si", 0.4989, 0.7498, 0.3417], ["Si", 0.7497, 0.4995, 0.3404], ["Si", 0.125, 0.125, 0.2973], ["Si", 0.375, 0.375, 0.2973], ["Si", 0.125, 0.625, 0.2973], ["Si", 0.375, 0.875, 0.2973], ["Si", 0.625, 0.125, 0.2973], ["Si", 0.875, 0.375, 0.2973], ["Si", 0.625, 0.625, 0.2973], ["Si", 0.875, 0.875, 0.2973], ["Si", 0.0, 0.0, 0.2548], ["Si", 0.25, 0.25, 0.2548], ["Si", 0.0, 0.5, 0.2548], ["Si", 0.25, 0.75, 0.2548], ["Si", 0.5, 0.0, 0.2548], ["Si", 0.75, 0.25, 0.2548], ["Si", 0.5, 0.5, 0.2548], ["Si", 0.75, 0.75, 0.2548], ["Si", 0.125, 0.375, 0.2124], ["Si", 0.375, 0.125, 0.2124], ["Si", 0.125, 0.875, 0.2124], ["Si", 0.375, 0.625, 0.2124], ["Si", 0.625, 0.375, 0.2124], ["Si", 0.875, 0.125, 0.2124], ["Si", 0.625, 0.875, 0.2124], ["Si", 0.875, 0.625, 0.2124], ["Si", 0.0, 0.25, 0.1699], ["Si", 0.25, 0.0, 0.1699], ["Si", 0.0, 0.75, 0.1699], ["Si", 0.25, 0.5, 0.1699], ["Si", 0.5, 0.25, 0.1699], ["Si", 0.75, 0.0, 0.1699], ["Si", 0.5, 0.75, 0.1699], ["Si", 0.75, 0.5, 0.1699], ["Si", 0.125, 0.125, 0.1274], ["Si", 0.375, 0.375, 0.1274], ["Si", 0.125, 0.625, 0.1274], ["Si", 0.375, 0.875, 0.1274], ["Si", 0.625, 0.125, 0.1274], ["Si", 0.875, 0.375, 0.1274], ["Si", 0.625, 0.625, 0.1274], ["Si", 0.875, 0.875, 0.1274], ["Si", 0.0023, 0.9965, 0.0871], ["Si", 0.2491, 0.2533, 0.0859], ["Si", 0.9986, 0.5059, 0.0834], ["Si", 0.2495, 0.7515, 0.0835], ["Si", 0.499, 0.0028, 0.0836], ["Si", 0.7478, 0.2484, 0.0863], ["Si", 0.5047, 0.5005, 0.0849], ["Si", 0.7559, 0.7431, 0.0825], ["Si", 0.1337, 0.3869, 0.0435], ["Si", 0.3672, 0.1297, 0.0418], ["Si", 0.1244, 0.8824, 0.0413], ["Si", 0.3776, 0.6231, 0.0429], ["Si", 0.6328, 0.3753, 0.0426], ["Si", 0.8771, 0.1226, 0.0474], ["Si", 0.6368, 0.8814, 0.0434], ["Si", 0.8767, 0.6159, 0.0338], ["Si", 0.9989, 0.2566, 0.0099], ["Si", 0.2001, 0.0518, 0.0003], ["Si", 0.9922, 0.7703, 0.9967], ["Si", 0.2806, 0.4802, 0.9968], ["Si", 0.4852, 0.2711, 0.0033], ["Si", 0.7888, 0.9818, 0.0007], ["Si", 0.4967, 0.7649, 0.0065], ["Si", 0.7816, 0.4442, 0.9914], ["Y", 0.9277, 0.3817, 0.828], ["O", 0.3565, 0.8966, 0.6655], ["Y", 0.2064, 0.6649, 0.9047], ["O", 0.3837, 0.1791, 0.7215], ["O", 0.9655, 0.0132, 0.6382], ["O", 0.6976, 0.7591, 0.5499], ["Y", 0.5674, 0.5162, 0.6144], ["Y", 0.3636, 0.3141, 0.8469], ["O", 0.2212, 0.2473, 0.7976], ["O", 0.7104, 0.4608, 0.947], ["O", 0.8726, 0.9108, 0.8552], ["O", 0.5339, 0.8762, 0.6162], ["O", 0.5095, 0.9158, 0.729], ["O", 0.6786, 0.6823, 0.6353], ["O", 0.6923, 0.7796, 0.7503], ["Ta", 0.0277, 0.7031, 0.6474], ["O", 0.1691, 0.7816, 0.7854], ["O", 0.2525, 0.7991, 0.4665], ["O", 0.7442, 0.6933, 0.4685], ["O", 0.304, 0.7249, 0.8418], ["O", 0.7794, 0.4858, 0.858], ["Ta", 0.8957, 0.3289, 0.5111], ["O", 0.7334, 0.418, 0.6324], ["O", 0.9555, 0.4008, 0.761], ["O", 0.4488, 0.0897, 0.9118], ["O", 0.4562, 0.4062, 0.9052], ["O", 0.595, 0.6043, 0.8779], ["Ta", 0.6154, 0.6472, 0.5068], ["O", 0.5461, 0.5399, 0.4644], ["Y", 0.9675, 0.8295, 0.803], ["O", 0.8683, 0.6493, 0.8043], ["Ta", 0.3478, 0.7922, 0.6143], ["O", 0.3991, 0.4272, 0.7142], ["O", 0.626, 0.1275, 0.4374], ["O", 0.047, 0.0423, 0.5529], ["Ta", 0.0713, 0.4473, 0.7177], ["O", 0.0317, 0.0309, 0.4649], ["O", 0.5803, 0.6889, 0.9703], ["Ta", 0.9153, 0.09, 0.5872], ["O", 0.8599, 0.1297, 0.7048], ["O", 0.1161, 0.5819, 0.6818], ["O", 0.9491, 0.2473, 0.6104], ["O", 0.6195, 0.5477, 0.7828], ["Ta", 0.243, 0.5979, 0.8045], ["O", 0.2229, 0.1976, 0.4613], ["O", 0.6537, 0.7879, 0.8304], ["O", 0.4675, 0.3525, 0.6355], ["O", 0.4455, 0.9057, 0.8131], ["O", 0.1679, 0.3084, 0.7163], ["O", 0.062, 0.2703, 0.517], ["O", 0.7565, 0.0482, 0.9564], ["O", 0.1175, 0.6214, 0.439], ["O", 0.0706, 0.8342, 0.6872], ["O", 0.7771, 0.2693, 0.7994], ["Ta", 0.8937, 0.4113, 0.6191], ["O", 0.9155, 0.9111, 0.7448], ["O", 0.0468, 0.7428, 0.95], ["O", 0.0444, 0.7556, 0.8706], ["O", 0.5467, 0.12, 0.6653], ["O", 0.776, 0.759, 0.9139], ["O", 0.8866, 0.8759, 0.983], ["O", 0.8454, 0.1823, 0.5386], ["Ta", 0.6402, 0.1901, 0.8289], ["O", 0.379, 0.3739, 0.4385], ["Y", 0.2427, 0.8412, 0.7219], ["Y", 0.8081, 0.2963, 0.7306], ["O", 0.134, 0.55, 0.7628], ["O", 0.9812, 0.2178, 0.8596], ["O", 0.7753, 0.297, 0.4677], ["Ta", 0.9346, 0.8477, 0.9033], ["O", 0.4884, 0.759, 0.501], ["O", 0.6698, 0.048, 0.7851], ["O", 0.9633, 0.4512, 0.4696], ["O", 0.2447, 0.0038, 0.9552], ["O", 0.369, 0.6796, 0.7485], ["O", 0.3822, 0.3718, 0.9882], ["O", 0.6863, 0.2523, 0.8935], ["O", 0.8933, 0.7863, 0.616], ["O", 0.2767, 0.9926, 0.7679], ["O", 0.8794, 0.666, 0.6913], ["O", 0.5964, 0.5324, 0.5482], ["O", 0.8765, 0.8714, 0.4367], ["Ta", 0.3839, 0.9346, 0.9281], ["O", 0.4755, 0.1718, 0.8165], ["Ta", 0.618, 0.4233, 0.8946], ["O", 0.269, 0.9332, 0.8803], ["O", 0.7014, 0.8866, 0.6729], ["Ta", 0.2356, 0.1637, 0.7489], ["Ta", 0.7209, 0.7167, 0.6953], ["O", 0.3438, 0.8332, 0.558], ["Ta", 0.3604, 0.882, 0.5009], ["O", 0.1126, 0.9936, 0.8257], ["Ta", 0.0956, 0.1015, 0.8734], ["Ta", 0.5974, 0.8978, 0.7841], ["Ta", 0.4754, 0.5462, 0.7458], ["Ta", 0.2729, 0.8948, 0.822], ["O", 0.6601, 0.051, 0.8655], ["O", 0.0211, 0.9986, 0.9153], ["O", 0.9841, 0.5582, 0.615], ["O", 0.4087, 0.8696, 0.9855], ["Ta", 0.4859, 0.2855, 0.687], ["O", 0.1732, 0.52, 0.8505], ["O", 0.2289, 0.1975, 0.8831], ["O", 0.1201, 0.0662, 0.7153], ["O", 0.4122, 0.7612, 0.912], ["O", 0.5676, 0.2099, 0.9668], ["O", 0.4588, 0.9763, 0.4645], ["O", 0.5785, 0.9152, 0.9268], ["Ta", 0.7282, 0.8259, 0.6014], ["Ta", 0.6021, 0.7437, 0.9159], ["O", 0.3781, 0.4878, 0.7982], ["O", 0.8966, 0.3438, 0.9843], ["Ta", 0.7134, 0.6211, 0.8244], ["O", 0.1782, 0.7546, 0.6192], ["O", 0.0952, 0.157, 0.9876], ["Ta", 0.128, 0.114, 0.5035], ["O", 0.864, 0.4281, 0.5562], ["O", 0.9389, 0.3966, 0.6803], ["O", 0.2317, 0.5407, 0.9548], ["O", 0.766, 0.9947, 0.5892], ["O", 0.2726, 0.0268, 0.5179], ["Ta", 0.6247, 0.1018, 0.9216], ["O", 0.5755, 0.3626, 0.8388], ["Ta", 0.5333, 0.9542, 0.6717], ["O", 0.6237, 0.3374, 0.7137], ["O", 0.4095, 0.6426, 0.6225], ["O", 0.5898, 0.5984, 0.7028], ["Ta", 0.9682, 0.0015, 0.6989]]}, "structure_after_r2scan": {"lattice_angstrom": [[10.88, 0.0, 0.0], [0.0, 10.88, 0.0], [0.0, 0.0, 32.019]], "sites_fractional": [["Si", 0.971, 0.9708, 0.4212], ["Si", 0.2765, 0.2689, 0.4219], ["Si", 0.0161, 0.5105, 0.4285], ["Si", 0.213, 0.7218, 0.423], ["Si", 0.5252, 0.0215, 0.4238], ["Si", 0.725, 0.2296, 0.4261], ["Si", 0.4762, 0.475, 0.4243], ["Si", 0.7752, 0.7603, 0.4252], ["Si", 0.1246, 0.3738, 0.3841], ["Si", 0.3798, 0.1232, 0.3815], ["Si", 0.1193, 0.8703, 0.3809], ["Si", 0.3702, 0.6229, 0.3844], ["Si", 0.6225, 0.3727, 0.3831], ["Si", 0.8699, 0.1251, 0.3836], ["Si", 0.6272, 0.8694, 0.3848], ["Si", 0.8774, 0.6169, 0.3837], ["Si", 0.9992, 0.2488, 0.3411], ["Si", 0.2495, 0.9985, 0.3403], ["Si", 0.9958, 0.7446, 0.3389], ["Si", 0.2474, 0.4989, 0.34], ["Si", 0.5009, 0.2497, 0.3387], ["Si", 0.7478, 0.9976, 0.3402], ["Si", 0.4979, 0.7487, 0.3415], ["Si", 0.7485, 0.4979, 0.3406], ["Si", 0.125, 0.125, 0.2973], ["Si", 0.375, 0.375, 0.2973], ["Si", 0.125, 0.625, 0.2973], ["Si", 0.375, 0.875, 0.2973], ["Si", 0.625, 0.125, 0.2973], ["Si", 0.875, 0.375, 0.2973], ["Si", 0.625, 0.625, 0.2973], ["Si", 0.875, 0.875, 0.2973], ["Si", 0.0, 0.0, 0.2548], ["Si", 0.25, 0.25, 0.2548], ["Si", 0.0, 0.5, 0.2548], ["Si", 0.25, 0.75, 0.2548], ["Si", 0.5, 0.0, 0.2548], ["Si", 0.75, 0.25, 0.2548], ["Si", 0.5, 0.5, 0.2548], ["Si", 0.75, 0.75, 0.2548], ["Si", 0.125, 0.375, 0.2124], ["Si", 0.375, 0.125, 0.2124], ["Si", 0.125, 0.875, 0.2124], ["Si", 0.375, 0.625, 0.2124], ["Si", 0.625, 0.375, 0.2124], ["Si", 0.875, 0.125, 0.2124], ["Si", 0.625, 0.875, 0.2124], ["Si", 0.875, 0.625, 0.2124], ["Si", 0.0, 0.25, 0.1699], ["Si", 0.25, 0.0, 0.1699], ["Si", 0.0, 0.75, 0.1699], ["Si", 0.25, 0.5, 0.1699], ["Si", 0.5, 0.25, 0.1699], ["Si", 0.75, 0.0, 0.1699], ["Si", 0.5, 0.75, 0.1699], ["Si", 0.75, 0.5, 0.1699], ["Si", 0.125, 0.125, 0.1274], ["Si", 0.375, 0.375, 0.1274], ["Si", 0.125, 0.625, 0.1274], ["Si", 0.375, 0.875, 0.1274], ["Si", 0.625, 0.125, 0.1274], ["Si", 0.875, 0.375, 0.1274], ["Si", 0.625, 0.625, 0.1274], ["Si", 0.875, 0.875, 0.1274], ["Si", 0.0011, 0.9968, 0.0866], ["Si", 0.2497, 0.2523, 0.0855], ["Si", 0.9978, 0.507, 0.0833], ["Si", 0.2487, 0.7535, 0.0833], ["Si", 0.4972, 0.0034, 0.0832], ["Si", 0.7466, 0.2493, 0.0866], ["Si", 0.5039, 0.5029, 0.0846], ["Si", 0.7544, 0.7444, 0.082], ["Si", 0.1325, 0.3868, 0.0442], ["Si", 0.3655, 0.128, 0.0399], ["Si", 0.1225, 0.8822, 0.0399], ["Si", 0.3789, 0.629, 0.0422], ["Si", 0.6308, 0.3747, 0.0428], ["Si", 0.8742, 0.1235, 0.0473], ["Si", 0.6331, 0.8817, 0.0424], ["Si", 0.8764, 0.6186, 0.0327], ["Si", 0.9984, 0.2562, 0.0105], ["Si", 0.1972, 0.0499, 0.9987], ["Si", 0.9873, 0.7766, 0.9946], ["Si", 0.2776, 0.4854, 0.9989], ["Si", 0.481, 0.2745, 0.0033], ["Si", 0.7823, 0.9855, 0.0007], ["Si", 0.4932, 0.7714, 0.003], ["Si", 0.7819, 0.4445, 0.9936], ["Y", 0.9082, 0.399, 0.8183], ["O", 0.3613, 0.8767, 0.6677], ["Y", 0.2083, 0.6656, 0.9053], ["O", 0.3282, 0.1694, 0.7094], ["O", 0.9516, 0.019, 0.641], ["O", 0.6952, 0.7508, 0.5521], ["Y", 0.5766, 0.5008, 0.6151], ["Y", 0.3557, 0.3074, 0.8518], ["O", 0.214, 0.1779, 0.8066], ["O", 0.7098, 0.4594, 0.9488], ["O", 0.8592, 0.8859, 0.8473], ["O", 0.5334, 0.8678, 0.6166], ["O", 0.5133, 0.91, 0.7299], ["O", 0.6764, 0.6715, 0.6374], ["O", 0.6782, 0.7618, 0.7548], ["Ta", 0.0132, 0.7033, 0.6529], ["O", 0.1593, 0.7516, 0.781], ["O", 0.2555, 0.7943, 0.4668], ["O", 0.7343, 0.694, 0.469], ["O", 0.2975, 0.7172, 0.8381], ["O", 0.7624, 0.4796, 0.8571], ["Ta", 0.8942, 0.3299, 0.5125], ["O", 0.7456, 0.4039, 0.6427], ["O", 0.9015, 0.425, 0.7516], ["O", 0.4385, 0.1, 0.9094], ["O", 0.4523, 0.3998, 0.9086], ["O", 0.5865, 0.5976, 0.8799], ["Ta", 0.6116, 0.6369, 0.5075], ["O", 0.5391, 0.5327, 0.4661], ["Y", 0.9588, 0.8056, 0.7976], ["O", 0.8504, 0.6315, 0.8045], ["Ta", 0.3492, 0.7777, 0.6151], ["O", 0.3638, 0.4234, 0.7058], ["O", 0.6245, 0.1242, 0.4398], ["O", 0.0432, 0.0371, 0.5535], ["Ta", 0.0543, 0.4466, 0.7248], ["O", 0.0306, 0.0243, 0.4652], ["O", 0.5748, 0.6983, 0.9656], ["Ta", 0.9117, 0.0857, 0.5865], ["O", 0.8075, 0.1215, 0.7032], ["O", 0.1088, 0.5999, 0.6995], ["O", 0.9567, 0.2432, 0.6095], ["O", 0.5994, 0.5356, 0.7846], ["Ta", 0.2392, 0.5775, 0.8053], ["O", 0.2186, 0.1973, 0.4619], ["O", 0.6283, 0.7816, 0.8357], ["O", 0.469, 0.3389, 0.6341], ["O", 0.4306, 0.9091, 0.8075], ["O", 0.1518, 0.3138, 0.7368], ["O", 0.0545, 0.2638, 0.5174], ["O", 0.7436, 0.0513, 0.9566], ["O", 0.1171, 0.6187, 0.4406], ["O", 0.051, 0.8433, 0.689], ["O", 0.7544, 0.2756, 0.7913], ["Ta", 0.9036, 0.4035, 0.621], ["O", 0.8828, 0.8963, 0.7428], ["O", 0.0395, 0.7532, 0.9468], ["O", 0.0421, 0.7465, 0.8674], ["O", 0.5379, 0.1162, 0.6701], ["O", 0.7714, 0.7682, 0.9119], ["O", 0.8827, 0.884, 0.9824], ["O", 0.838, 0.1849, 0.542], ["Ta", 0.629, 0.1948, 0.825], ["O", 0.3754, 0.3712, 0.4394], ["Y", 0.2288, 0.7864, 0.7157], ["Y", 0.7729, 0.3048, 0.72], ["O", 0.0902, 0.514, 0.7835], ["O", 0.9824, 0.227, 0.8417], ["O", 0.7775, 0.2902, 0.469], ["Ta", 0.9326, 0.8479, 0.8972], ["O", 0.4805, 0.7456, 0.5084], ["O", 0.6653, 0.041, 0.7846], ["O", 0.9603, 0.4525, 0.4713], ["O", 0.2327, 0.9994, 0.9522], ["O", 0.3583, 0.6468, 0.7495], ["O", 0.379, 0.3773, 0.9895], ["O", 0.6897, 0.2521, 0.8925], ["O", 0.8889, 0.779, 0.62], ["O", 0.2542, 0.9617, 0.756], ["O", 0.8691, 0.6535, 0.694], ["O", 0.6105, 0.5203, 0.5493], ["O", 0.8734, 0.8684, 0.4382], ["Ta", 0.3737, 0.9419, 0.9236], ["O", 0.4682, 0.1789, 0.8091], ["Ta", 0.614, 0.4192, 0.8981], ["O", 0.2678, 0.939, 0.8724], ["O", 0.6952, 0.8752, 0.6748], ["Ta", 0.2082, 0.1366, 0.7506], ["Ta", 0.7094, 0.706, 0.6984], ["O", 0.3253, 0.8324, 0.5611], ["Ta", 0.3596, 0.875, 0.5026], ["O", 0.0992, 0.9679, 0.8176], ["Ta", 0.0958, 0.1123, 0.8576], ["Ta", 0.5911, 0.8935, 0.7864], ["Ta", 0.4643, 0.5105, 0.7439], ["Ta", 0.2596, 0.8801, 0.8158], ["O", 0.6434, 0.0574, 0.8627], ["O", 0.0098, 0.0078, 0.8991], ["O", 0.9981, 0.5504, 0.6222], ["O", 0.4041, 0.8739, 0.9813], ["Ta", 0.4518, 0.2764, 0.6863], ["O", 0.2123, 0.5061, 0.8573], ["O", 0.2083, 0.2035, 0.8853], ["O", 0.0545, 0.0938, 0.7274], ["O", 0.4043, 0.7682, 0.9078], ["O", 0.5601, 0.2185, 0.9645], ["O", 0.4638, 0.9641, 0.4667], ["O", 0.5677, 0.9234, 0.9231], ["Ta", 0.7176, 0.8193, 0.6029], ["Ta", 0.5968, 0.7529, 0.9109], ["O", 0.3606, 0.4523, 0.7934], ["O", 0.8967, 0.3451, 0.985], ["Ta", 0.6922, 0.6146, 0.8248], ["O", 0.1847, 0.7376, 0.6319], ["O", 0.0938, 0.1574, 0.9874], ["Ta", 0.1268, 0.1088, 0.5028], ["O", 0.8689, 0.4279, 0.5601], ["O", 0.9664, 0.375, 0.6788], ["O", 0.2271, 0.5488, 0.9572], ["O", 0.7659, 0.9826, 0.5888], ["O", 0.2702, 0.0217, 0.5173], ["Ta", 0.6168, 0.108, 0.9204], ["O", 0.5606, 0.3571, 0.8423], ["Ta", 0.5283, 0.9486, 0.674], ["O", 0.5721, 0.337, 0.7233], ["O", 0.4188, 0.6289, 0.6171], ["O", 0.5809, 0.5848, 0.7038], ["Ta", 0.9301, 0.0043, 0.7011]]}, "definitions": "The barrier for holes is the channel's valence edge less the insulator's, and that for electrons is the insulator's conduction edge less the channel's. By our own rule, the glass's valence edge passes over one filled level for every 20 anions, which in oxides usually puts it 0.2 to 0.7 eV under the highest, and with nitrogen can put it further. Its conduction edge passes over up to as many empty levels that are spread over fewer than ten atoms.", "run_times": ["r²SCAN and HSE06 on the channel's crystal in our DFT code (8 atoms): 26 s on 16 vCPUs (Intel Xeon).", "melt, quench and vibrations of the glass with PET-MAD, 6 runs (99 atoms): 1,159 to 2,492 s each on 4 vCPUs (AMD EPYC, Intel Xeon).", "r²SCAN relaxation of the glass in our DFT code, 6 runs (99 atoms): 208 to 518 s each on 16 vCPUs (AMD EPYC, Intel Xeon).", "levels of the glass in our DFT code, once with HSE06 and twice with dielectric-dependent PBE0, 6 runs (99 atoms): 199 to 825 s each on 16 vCPUs (AMD EPYC, Intel Xeon).", "melt and quench of the insulator on the channel with PET-MAD, 10 runs (216 atoms): 879 to 1,238 s each on 16 vCPUs (AMD EPYC).", "r²SCAN relaxation of the stack in our DFT code, 10 runs (216 atoms): 100 to 479 s each on 16 vCPUs (Intel Xeon)."]}